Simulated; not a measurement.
{"formula": "CdAl3(BO3)4", "space_group": "R32", "property": "Bader charges", "method": {"name": "r²SCAN, with Bader's analysis of the density", "program": "our DFT code", "known_error": "In our tests on over 100 crystals, our DFT code's and VASP's mean charges of an element differed by 0.01 e in the median, and by about 0.3 e at most, in perchlorates, where our DFT code's match a calculation with all the electrons."}, "notes": ["Sites are numbered by element in the order of the structure's list, and are given only where an element's atoms differ by 0.05 e or more.", "A Bader charge is not an oxidation state: in a salt it's usually smaller, and in an alloy it also counts how the atoms share the space.", "Our own script averages the atoms' charges, and gives any maximum of the density on a bond between two like atoms of a non-metal or metalloid to those atoms.", "Electrons between the atoms, as in an electride, count as an atom's unless the density has a maximum there.", "The remaining notes are on the crystal's structure and ground state.", "Without a U, r²SCAN can turn an insulating oxide or halide with moments into a metal.", "r²SCAN can give a metal moments that are too large, or that the real one lacks, and can choose the wrong order."], "caution": "The crystal's structure or ground state is in some doubt; see the notes after the results.", "structure": {"cell": {"a": 9.276, "c": 7.245}, "sites": [["Cd", "3a", 0, 0, 0], ["Al", "9d", 0.5579, 0, 0], ["B", "3b", 0, 0, 0.5], ["B", "9e", 0.4433, 0, 0.5], ["O", "9e", 0.5914, 0, 0.5], ["O", "9e", 0.8519, 0, 0.5], ["O", "18f", 0.0348, 0.2208, 0.189]], "relaxed_in": "r²SCAN", "starting_structure": "a calculated one from the Alexandria database"}, "values": {"mean_charges_e": {"Cd": 1.42, "Al": 2.61, "B": 2.44, "O": -1.58}, "charges_of_unlike_sites_e": {"O1": -1.65, "O2": -1.62, "O3": -1.53}, "mean_basin_volumes_Å3": {"Cd": 13.8, "Al": 3.2, "B": 1.4, "O": 12.6}}, "ground_state": {"method": "r²SCAN", "program": "our DFT code", "energy_above_hull_meV_per_atom": 34, "magnetic_order": "ferromagnetic", "kind_of_order_is_decided_in_this_method": false}, "notes_on_the_results": {"notes": ["The remaining notes are on the crystal's structure and ground state.", "The magnetic order is undecided, since a rougher run with opposed spins, which are slight within the atomic spheres, ended near or below parallel spins and wasn't followed up.", "The ground state's Fermi level lies about 0.2 eV below a gap of about 4.8 eV, with 1 hole between them for every 20 atoms. A functional without exact exchange, or a high symmetry, can spread out a carrier that the real crystal traps."]}, "run_times": {"this_property": ["Our DFT code, r²SCAN single point with Bader charges (20 atoms, 540 k-points, spin-polarised): 41 s on 16 vCPUs (Intel Xeon)."]}}